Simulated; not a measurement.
{"formula": "Ti2CrRu", "space_group": "P4/mmm", "property": "orbital make-up of the electronic states", "method": {"name": "r²SCAN, with Löwdin's projections of the states", "program": "our DFT code", "known_error": "In our tests on 61 crystals, our DFT code and VASP agreed within 0.05 eV on a centre and 1 point on a share nine times in ten, but another choice of orbitals often changes a share by 10 to 60% of itself, and typically moves a centre by 0.1 eV, or by 0.3 for an early metal's d and 0.7 for a metal's p."}, "notes": ["Our DFT code projects the states on free atoms' orbitals, made orthogonal by Löwdin's method, and our own script averages over energy, so counts and shares are approximate.", "A shell's centre is the mean energy of the middle 80% of its filled states, over all its element's atoms, and its marks are the means around their 10% and 90% points. Its count includes its share of the bonds, so a formally empty shell has one too.", "Energies are from the Fermi level, and states are counted down to −12 eV, or −17 for Ti 3d and Cr 3d. A shell may have gaps between its marks, so its centre is a mean and needn't be a level. Weight in a distant band can pull a mark far out, and the centre too.", "Densities of states are of both spins, and are converged to about 5%, except beside narrow peaks and in dips. Those at the Fermi level are averaged over about 0.1 eV, so beside a steep edge they take in its tail.", "The rest of the states lies in shells that aren't named, such as most elements' outer s, or in no orbital, as between the atoms. Most metals' empty p shells aren't projected on, so their neighbours' counts and shares take in part of that weight.", "The remaining notes are on the crystal's structure and ground state.", "r²SCAN puts the magnetic metals Cr, Fe and Co too low in energy beside many of their compounds, so one that has been made can seem unstable, most of all where that element is among its competing phases.", "r²SCAN can give a metal moments that are too large, or that the real one lacks, and can choose the wrong order."], "caution": "The crystal's structure or ground state is in some doubt; see the notes after the results.", "structure": {"cell": {"a": 3.058, "c": 6.197}, "sites": [["Ti", "2g", 0, 0, 0.2531], ["Cr", "1c", 0.5, 0.5, 0], ["Ru", "1d", 0.5, 0.5, 0.5]], "relaxed_in": "r²SCAN", "starting_structure": "a calculated one from the Alexandria database"}, "values": {"filled_shells": {"Ti 3d": {"electrons_per_atom": 2.8, "centre_eV": -1.92, "lower_mark_eV": -3.8, "upper_mark_eV": -0.4}, "Cr 3d": {"electrons_per_atom": 5.1, "centre_eV": -1.64, "lower_mark_eV": -3.1, "upper_mark_eV": -0.5}, "Ru 4d": {"electrons_per_atom": 7.4, "centre_eV": -2.74, "lower_mark_eV": -4.1, "upper_mark_eV": -1.2}}, "states_at_the_fermi_level_per_eV_per_atom": 0.81, "mean_states_per_eV_per_atom_in_ranges_from_the_fermi_level": {"−1.5 to 0 eV": 1.15, "−0.3 to 0 eV": 0.83, "0 to 0.3 eV": 0.66, "0 to 1.5 eV": 0.73}, "shares_at_the_fermi_level_percent": {"Ti 3d": 44, "Cr 3d": 30, "Ru 4d": 10, "the rest": 17}, "states_at_the_fermi_level_per_eV_per_atom_of_its_element": {"Ti 3d": 0.71, "Cr 3d": 0.98, "Ru 4d": 0.31}}, "ground_state": {"method": "r²SCAN", "program": "our DFT code", "energy_above_hull_meV_per_atom": 49, "magnetic_order": "ferromagnetic", "kind_of_order_is_decided_in_this_method": false}, "notes_on_the_results": {"notes": ["Within 1.5 eV of the Fermi level the density of states, per eV and atom and averaged over about 0.1 eV, is highest (1.94) at the upper end of that range. Within 1.5 eV of the Fermi level it is lowest (0.35) at +0.85 eV.", "The remaining notes are on the crystal's structure and ground state.", "The magnetic order is undecided, since the lowest states are too close to rank with confidence."]}, "run_times": {"this_property": ["Our DFT code, r²SCAN single point with density of states (4 atoms, 864 k-points, 4,851-point k-mesh for the density of states, spin-polarised): 53 s on 4 vCPUs (Intel Xeon)."]}}